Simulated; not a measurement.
{"formula": "Cu3AlTe4", "space_group": "P-43m", "property": "relaxed structure and formation energy", "method": {"name": "r²SCAN", "program": "dft", "known_error": "On compounds other than oxides and halides in our tests, it missed measured formation enthalpies by 0.06 eV per atom and volumes by 1.6% on average. Its competing phases and elements may have used any of our builds. Put on one zero, their energies agreed within 0.13 meV per atom in nine of ten, but about one magnetic run in fifty ended in another state."}, "notes": ["A learned potential took the relaxation's first steps, and DFT finished it. No distortion of lower symmetry was looked for, except any that an order of spins or orbitals brings, so the crystal may be unstable against one.", "The values with spin–orbit coupling rest on a further run, with no atom moved. All the others leave it out.", "The hull is built from a list of measured and predicted phases of these elements, in the same method. Most of those were relaxed by a learned potential and then loosely by DFT, which in a few left the potential's cell as it was.", "In our tests the cohesive energies of 22 transition metals missed by 0.4 eV per atom on average, and a compound carries its elements' errors in proportion.", "The states at the Fermi level are averaged over about 0.1 eV.", "The formation energy is relative to fcc Cu, fcc Al and trigonal Te."], "structure": {"cell": {"a": 5.829}, "sites": [["Cu", "3c", 0, 0.5, 0.5], ["Al", "1b", 0.5, 0.5, 0.5], ["Te", "4e", 0.2345, 0.2345, 0.2345]], "relaxed_in": "r²SCAN", "before_relaxation": {"source": "a calculated one from the Alexandria database", "space_group": "P-43m", "cell": {"a": 5.842}, "sites": [["Cu", "3c", 0, 0.5, 0.5], ["Al", "1b", 0.5, 0.5, 0.5], ["Te", "4e", 0.2312, 0.2312, 0.2312]]}}, "values": {"formation_energy_eV_per_atom": -0.202, "energy_above_hull_meV_per_atom": 56, "cohesive_energy_eV_per_atom": 3.25, "band_gap_eV": 0.0, "states_at_fermi_level_per_eV_per_atom": 0.65, "unenhanced_sommerfeld_coefficient_mJ_per_K2_per_mol_of_atoms": 1.54, "density_g_per_cm3": 6.1, "volume_Å3_per_atom": 24.76, "magnetic_order": "none", "formation_energy_with_spin_orbit_eV_per_atom": -0.2, "band_gap_with_spin_orbit_eV": 0.0, "states_at_fermi_level_with_spin_orbit_per_eV_per_atom": 0.59, "dimensions_of_bonding": 3, "is_polar": false, "nearest_neighbours_Å": {"Cu–Te": 2.58, "Al–Te": 2.68}, "neighbours": {"Cu": "4 Te at 2.58 Å and 2 Al at 2.91 Å [CuTe₄ tetrahedron, angles 106 to 116°]", "Al": "4 Te at 2.68 Å and 6 Cu at 2.91 Å [AlTe₄ tetrahedron]", "Te": "3 Cu at 2.58 Å and 1 Al at 2.68 Å"}, "lowest_mixture_of_other_formulas": [{"formula": "CuTe", "space_group": "C2/m", "share_of_atoms": 0.5, "formation_energy_eV_per_atom": -0.091, "structure_is_from": "our own calculations"}, {"formula": "CuAlTe2", "space_group": "I-42d", "share_of_atoms": 0.5, "formation_energy_eV_per_atom": -0.425, "structure_is_from": "the Materials Project"}], "energy_above_that_mixture_meV_per_atom": 56}, "notes_on_the_results": {"notes": ["Through its 4 Te, Cu shares edges with 2 Al, and corners with 8 Cu (Cu–Te–Cu 106°). Through its 4 Te, Al shares edges with 6 Cu.", "Another structure of this formula, one built by analogy with a form of Cu₃AlSe₄, in space group I-42m, lies 44 meV per atom below the crystal. That structure has a formation energy of −0.246 eV per atom and 26.2 Å³ per atom, and is listed with 8 atoms in its primitive cell. On its own mesh of k-points, that structure's gap is zero in r²SCAN.", "The CuTe in the mixture lies 12 meV per atom below a measured form, which is in space group Pmmn (COD 1526237).", "No lower state came from starting with parallel spins."]}, "run_times": {"relaxation_and_ground_state": ["The learned potential PET-MAD, first guess at the structure, which DFT may not use (8 atoms): 9 s on 4 vCPUs (AMD EPYC).", "r²SCAN single point, 5 runs (8 atoms): from 6 s (256 k-points, light settings) to 18 s (54 k-points, spin-polarised) on 4 vCPUs (AMD EPYC), summing to 53 s.", "r²SCAN relaxation (8 atoms, 256 k-points, 3 steps): 12 s on 4 vCPUs (AMD EPYC).", "r²SCAN single point with band energies (8 atoms, 256 k-points, bands at 72 k-points): 14 s on 4 vCPUs (AMD EPYC).", "r²SCAN single point with density of states (8 atoms, 5×5×5 k-mesh, 10×10×10 k-mesh for the density of states): 9 s on 4 vCPUs (AMD EPYC).", "r²SCAN+SOC single point with density of states (8 atoms, 5×5×5 k-mesh, 10×10×10 k-mesh for the density of states): 14 s on 16 vCPUs (AMD EPYC).", "Together these used 10 vCPU-minutes."]}}